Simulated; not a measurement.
{"formula": "K4Ge(P2S6)2", "space_group": "C2/c", "property": "the band gap in LAK, TASK, mTASK or HLE17, semilocal stand-ins for a hybrid", "method": {"name": "a meta-GGA made for gaps, starting from the crystal as relaxed in r²SCAN+rVV10", "program": "VASP 6.6.1", "settings": {"functional": "TASK"}, "run_in": "TASK", "in_general": "Each meta-GGA is self-consistent on the ground state's structure and magnetic order, without spin–orbit coupling. Against measured gaps, our mean signed errors for s–p semiconductors and for insulators over 4.5 eV were: TASK +0.1 and −0.5 eV, mTASK +0.4 and +0.5, LAK −0.2 and −2.4, HLE17 −0.3 and −1.7, and r²SCAN −0.6 and −2.5. All were low for oxides with empty d shells, and TASK averaged −0.7 in oxides and fluorides. VASP gives the levels, and our own scripts find the band edges. Any check in GPAW calls Libxc through a wrapper of our own for LAK and HLE17, and makes some of its PAW files afresh."}, "structure": {"cell": {"a": 11.992, "b": 7.764, "c": 23.176, "beta": 99.81}, "sites": [["K", "8f", 0.0972, 0.0883, 0.1857], ["K", "8f", 0.1845, 0.4766, 0.545], ["Ge", "4e", 0, 0.541, 0.25], ["P", "8f", 0.0963, 0.2844, 0.8748], ["P", "8f", 0.1494, 0.437, 0.3839], ["S", "8f", 0.0409, 0.2999, 0.4199], ["S", "8f", 0.0678, 0.323, 0.6789], ["S", "8f", 0.0789, 0.2067, 0.9532], ["S", "8f", 0.1444, 0.3748, 0.2918], ["S", "8f", 0.1915, 0.1484, 0.8289], ["S", "8f", 0.1906, 0.0686, 0.5777]], "relaxed_in": "r²SCAN+rVV10", "starting_structure": "a measured one from the Crystallography Open Database"}, "values": {"band_gap_in_TASK_in_eV": 2.93, "excess_of_the_least_direct_gap_over_the_band_gap_in_TASK_in_eV": 0.05}, "notes_on_the_results": {"notes": ["Band gap in TASK, by VASP, on the structure that r²SCAN+rVV10 gave: 2.93 eV, indirect, from a point near k = (0.45, 0.04, −0.52) to a point near k = (0, 0.12, 0). At their nearest, the two edges' k-points lie 0.27 Å⁻¹ apart. The least direct gap is 2.98 eV, at Γ. Here k is in the reciprocal axes of the conventional cell.", "Band gap in r²SCAN+rVV10 itself, by our DFT code in the ground state: 2.44 eV, indirect, from a point near k = (0.38, 0, −0.61) to a point near k = (0, 0.18, 0)."]}, "run_times": {"this_calculation": ["VASP, TASK ground state and band-edge search (42 atoms, 12 k-points): 71 min on 16 vCPUs (AMD EPYC)."]}}